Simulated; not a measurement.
{"film": "amorphous In–Ga–Zn oxide (In:Ga:Zn = 2:2:1)", "defect": "one added H", "method": "Plane-wave PAW DFT in VASP 6.6.1, with the potentials In_d, Ga_d_GW, Zn, O and H, at 450 eV, in a periodic amorphous cell of about 72 metal atoms, made self-consistent at the one k-point (¼, ¼, ¼). Each run begins with a rough one in PBEsol, which in a charged cell gives a BRMIX warning, as it starts from neutral atoms. Every run is a single point at a structure that r²SCAN relaxed in our DFT code, in a cell that a learned potential had quenched. A defect's structure is a minimum from a search about one site. It needn't be the lowest there, nor its charge the stable one. The cell has one defect for about 100 O, and a uniform background cancels any charge. Its O are matched to the perfect film's by the least movement, which also names any vacant site, and a distance from the defect is from the nearest of that site and its H. r²SCAN and LAK are meta-GGAs, and HSE06 is a screened hybrid. A shift is a core electron's binding energy, as XPS sees it, less its element's mean in the perfect cell. An initial-state shift has no hole, and is that of the depth of r²SCAN's 1s level, for the metals too. A shift with the hole comes from the cost in total energy of taking an electron from one atom's O 1s, In 3d, Ga 2p or Zn 2p shell and out of the cell, while the valence electrons relax, without spin, and the atoms and the other core electrons are held. That cost less the 1s level's depth is set against its mean over eight O, or two atoms of that metal, drawn at random from the perfect cell, and the difference is added to the initial-state shift. A defect's cell is aligned with the perfect one on the levels of the half of the atoms that lie furthest from the defect. The atoms described are any hydroxyl's O, the nearest metal to any H on metal and, where electrons are trapped, the nearby metal or pair of metals whose spheres gain most s electrons in r²SCAN. Beside an H, those must also match the metals that hold the electrons in our DFT code. If that leaves no O or no metal, the most changed one is added, which is that within 4 Å whose 1s level the defect moves most, up or down. In, Ga and Zn count as bonded to O within 2.65, 2.35 and 2.5 Å, and to H within 2.45, 2.2 and 2.25, and H to O within 1.3.", "film's_making": "The film is modelled by 8 cubic, periodic and stoichiometric cells of 168 atoms, with no surface and no hydrogen of their own. A learned potential cooled each from a melt, at 10 K/ps from 1,900 to 700 K, at no pressure. r²SCAN relaxed the cells to zero pressure, though a cube keeps a shear stress of about 1 GPa, and aged them: it put a vacancy (neutral, and +2) or a proton at each O, or a hydride beside each metal atom, relaxed, undid that and relaxed again, and kept any form that was over 0.04 eV lower with no O–O or metal–metal bond. A wider search can still find lower ones. A sputtered or ALD film isn't made so, and its structure may differ.", "known_errors": "An initial-state shift can have the wrong sign beside a defect: in our first 450 or so defects, r²SCAN's hole added 0.4 to 1.0 eV at a hydroxyl, and took 0.3 to 1.0 eV from a metal with trapped electrons, 0.2 ± 0.1 from a hydride's metal and 0.1 ± 0.2 from an O beside a vacancy. Beside a charged defect that was alone, with no free carriers, the shifts would be roughly 0.2 eV higher for each positive charge and lower for each negative one, which can be 100% of them, and that isn't added. The few drawn atoms leave the zero of the shifts with a hole unsure by about 0.04 eV, or 8% of a shift of 0.5 eV. In five defects' cells, a cutoff of 600 eV or four k-points moved r²SCAN's shifts by at most 0.01 eV, or 2% of their mean size. Between gases, such shifts were within about 5% of those of PySCF with all electrons, though each metal had only two or three gases. No larger cell was tried, and no second code has repeated a film.", "lab_check": "Against hydroxyls' measured O 1s shifts in eight crystalline hydroxides and oxyhydroxides, r²SCAN's were 14% (0.16 eV) off on average, mostly too small, which passes our bar of 25%. LAK's and HSE06's were 12% off. In amorphous InGaZnO₄, ZnGa₂O₄ and ZnAl₂O₄, seven separations of O 1s from a metal's line, less the same in that metal's own oxide, were 92% (0.23 eV) off in r²SCAN, which misses that bar, though the sources themselves scatter by 0.1 to 0.3 eV. The shifts of metal–metal bonds in GaSe and InSe had the right sign and were 33% too small, but are too few for a test. No shift at a vacancy or a hydride was checked.", "series": "XPS shifts: added H atoms in amorphous In–Ga–Zn oxide (In:Ga:Zn = 2:2:1)", "cell": {"name": "cell 2, site 108", "atoms_with_no_defect": "In28 Ga28 Zn14 O98", "side_Å": 12.9, "film's_density_g/cm³": 5.88}, "charge": "−1", "hydrogen_is": "H on metal", "atoms_within_4_Å_of_the_defect_or_described_below,_by_their_numbers_in_this_cell,_xyz_in_Å": "H 168: 0.00 0.00 0.00; In 0: 1.34 0.04 1.33; In 19: 0.45 1.08 -1.62; Zn 64: -0.72 -2.38 -0.05; O 87: 1.65 1.91 0.08; O 132: -0.12 -1.88 1.72; O 165: -1.23 0.01 -2.29; Ga 49: -2.53 0.11 -1.02; O 83: 0.41 -2.27 -1.56; O 116: -0.06 0.55 2.85; O 76: 2.27 0.12 -1.92; O 140: -2.64 1.63 -0.03; O 155: -2.74 -1.50 0.01; Zn 68: 2.25 -1.74 -1.34; O 73: 2.82 -1.41 0.74; Ga 37: -1.31 -1.23 3.00; O 108: -0.59 2.89 -1.92; In 5: -0.64 -1.82 -3.34; O 81: -0.23 3.64 1.43", "about_this_form": ["This form came from a search for H on metal, which usually isn't the lowest at this charge: in r²SCAN a hydroxyl beside a metal–metal bond is often lower.", "The film doesn't go back once this defect is undone, so its changes include a lasting rearrangement."], "atoms": [{"line": "O 1s of atom 108", "is": "the most changed O within 4 Å", "neighbours_(and_how_many_O_each_metal_has)": "In at 2.09 Å (5 O), In at 2.11 Å (5 O), Ga at 2.14 Å (5 O), In at 2.19 Å (6 O)", "from_the_defect_Å": 3.52, "in_the_perfect_film": "In at 2.04 Å (5 O), In at 2.06 Å (5 O), In at 2.07 Å (6 O)", "moved_from_there_Å": 0.67, "initial-state_shift_in_r²SCAN_eV": 0.19, "of_which_the_change_from_the_perfect_film_eV": 0.56, "shift_with_the_hole_eV": {"r²SCAN": 0.05, "LAK": 0.04, "HSE06": 0.07}}, {"line": "In 3d of atom 0", "is": "the nearest metal to an H on metal", "neighbours": "O at 2.13, 2.16, 2.26, 2.41 and 2.44 Å; H at 1.89 Å; nearest metal In at 3.25 Å", "from_the_defect_Å": 1.89, "in_the_perfect_film": "O at 2.12, 2.17, 2.18, 2.20 and 2.26 Å; nearest metal Ga at 3.12 Å", "moved_from_there_Å": 0.35, "initial-state_shift_in_r²SCAN_eV": 0.67, "of_which_the_change_from_the_perfect_film_eV": 0.34, "shift_with_the_hole_eV": {"r²SCAN": 0.42, "LAK": 0.45, "HSE06": 0.44}}], "other_atoms_within_4_Å": {"columns": "the atom (and its neighbours), its distance from the defect in Å, its initial-state shift in r²SCAN, and the change in that from the perfect film, in eV", "rows": ["In 19 (5 O and 1 H, was 5 O) 2.00 -0.03 0.20", "Zn 64 (4 O) 2.49 0.04 0.25", "O 87 (In3Ga, was In2Ga) 2.52 0.05 0.23", "O 132 (In2GaZn, was InGaZn) 2.55 -0.26 0.02", "O 165 (In2Ga) 2.60 -0.08 -0.13", "Ga 49 (4 O) 2.73 0.26 0.14", "O 83 (InZn2) 2.79 -0.85 0.17", "O 116 (In3Ga) 2.90 0.15 0.32", "O 76 (In2Zn) 2.97 -0.44 -0.19", "O 140 (InGa2) 3.10 0.21 0.13", "O 155 (InGa2Zn) 3.13 0.93 0.26", "Zn 68 (4 O) 3.15 -0.02 0.11", "O 73 (In3Zn) 3.24 0.38 0.23", "Ga 37 (5 O) 3.50 -0.07 0.09", "In 5 (6 O) 3.86 -0.53 0.04", "O 81 (In2Ga) 3.92 0.40 0.21"]}, "initial-state_shifts_in_r²SCAN_of_the_cell's_98_O": {"mean_change_from_the_perfect_film_of_the_11_within_4_Å_eV": 0.16, "greatest_eV": {"here": 0.93, "at_the_same_sites_in_the_perfect_film": 0.96}, "number_over_+0.8_eV": {"here": 1, "at_the_same_sites_in_the_perfect_film": 1}}, "rough_addition_to_the_shifts_beside_the_defect_if_it_were_alone,_with_no_background_or_free_carriers,_as_a_point_charge_in_the_film's_calculated_static_permittivity_eV": -0.21, "mean_seconds_for_one_hole_on_16_vCPUs,_with_the_last_two_starting_from_r²SCAN's_orbitals": {"the start in PBEsol": 292, "r²SCAN": 634, "LAK": 922, "HSE06": 3494}, "run_times": ["r²SCAN ground state, with core levels and field gradients, in VASP, 2 runs (168 to 169 atoms): 610 to 817 s each on 16 vCPUs (AMD EPYC, Intel Xeon).", "single points with a core hole in r²SCAN, then LAK, then HSE06, in VASP, 2 runs (169 atoms): 3,906 to 6,782 s each on 16 vCPUs (AMD EPYC, Intel Xeon).", "LAK ground state, with core levels and field gradients, in VASP (169 atoms): 811 s on 16 vCPUs (Intel Xeon).", "HSE06 ground state, with core levels and field gradients, in VASP (169 atoms): 3,135 s on 16 vCPUs (AMD EPYC)."]}